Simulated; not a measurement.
{"formula": "MoN", "space_group": "P6_3/mmc", "property": "optical response and colour of a metal", "method": {"name": "r²SCAN", "program": "dft", "known_error": "In our tests on 21 metals, its reflectance near 633 nm missed the measured one by 4 percentage points in the median, but by 19 to 28 in copper, TiN and AuAl₂, and in an earlier test by 38 in VN."}, "notes": ["The spectrum is that of independent particles, without local fields or spin–orbit coupling. The free electrons' damping isn't calculated, but taken as 0.1 eV. The transitions between bands are smeared by 0.1 eV, and their lifetimes, which would smooth peaks and dips, are left out.", "A reflectance is a flat surface's at normal incidence, and the colour is that of its mirror reflection in daylight. They and ε are means over polarisations. The film is free-standing and has that mean ε, and the sunlight is AM1.5G. The sphere is far smaller than the wavelength, and a value for a range is a mean over photon energy. The dip is the lowest clear local minimum from 390 to 750 nm, and its place is only rough.", "The lowest plasmon is taken as the first energy at which ε₁ rises through zero with an ε₂ under 2, or under 5 if that zero is sharp. The strongest peak of energy loss can lie far higher. Over 8 eV ε₁ often grazes zero, so the plasmon can be many eV wide, and another zero could have counted. Its energy hasn't been tested against measurement."], "caution": "The crystal's structure or ground state is in some doubt; see the notes after the results.", "values": {"unscreened_plasma_energy_of_free_electrons_eV": 6.84, "least_unscreened_plasma_energy_over_polarisations_eV": 3.5, "polarisation_of_plasmon_and_onset": "across c", "lowest_plasmon_eV": 15.39, "interband_onset_eV": null, "reflectance_percent": {"450 nm": 36, "550 nm": 61, "633 nm": 69, "650 nm": 70}, "permittivity_at_633_nm": {"ε1": -12, "ε2": 16}, "dip_in_reflectance": {"wavelength_nm": 450, "reflectance_percent": 36}, "interband_ε2": {"0.5 eV": 69, "0.75 eV": 61, "1 eV": 43, "1.25 eV": 29, "1.5 eV": 21, "2 eV": 14, "3 eV": 12, "5 eV": 9.4}, "plasmonic_quality_−ε1/ε2_at_633_nm": 0.78, "colour_CIELAB": {"L*": 82, "a*": 3, "b*": 24, "C*": 24}, "sunlight_absorbed_by_an_opaque_piece_percent": 32, "daylight_through_a_10_nm_film_percent": 36, "width_of_hyperbolic_range_eV": 0.0, "absorption_of_a_small_sphere_in_water_um2_per_um3": {"400 to 700 nm": 20, "700 to 1350 nm": 2.8}, "mean_interband_ε2_from_800_to_2500_nm": 44}, "structure": {"cell": {"a": 2.846, "c": 11.391}, "sites": [["Mo", "2a", 0, 0, 0], ["Mo", "2b", 0, 0, 0.25], ["N", "4f", "1/3", "2/3", 0.1301]], "relaxed_in": "r²SCAN", "starting_structure": "a calculated one from the Materials Project"}, "ground_state": {"method": "r²SCAN", "program": "dft", "energy_above_hull_meV_per_atom": 47, "magnetic_order": "none"}, "notes_on_the_results": {"notes": ["The free electrons' plasma energy is 6.84 eV (8.0 across c and 3.5 along c). The plasmon is given for light polarised across c, where the crystal conducts best. That polarisation's ε₁ first rises through zero at 2.66 eV, but with an ε₂ of 7.5 that is too damped to count as a plasmon. The lowest zero that is sharp, or has little loss, is the plasmon at 15.39 eV.", "Up to 8 eV, the mean ε₂ of the transitions between bands has a local peak of 15 at 4.4 eV. For light polarised across c, the ε₂ of the transitions between bands is already over 1 at 0.3 eV, the lowest energy that is looked at, so no onset is given. A clear window, in which it stays under 1 just above the plasmon, is looked for only where the plasmon lies under 5 eV.", "At 633 nm, depending on the polarisation, it reflects 72% across c and 64% along c, a contrast of 9 points by the unrounded values.", "Between 0.5 and 5 eV, a small sphere of it in water absorbs with its most prominent peak at 2.54 eV, where its cross-section for each volume is 30 μm² per μm³ and ε is −2.6 + 7.5i for the polarisation that absorbs most. By 5 eV that cross-section has risen further, to 52. The sphere's plasmon needs ε₁ near −3.5 and a small ε₂.", "From 0.45 eV to 1.32 eV, ε₁ is negative for one polarisation and positive for another, and that is the widest of several such stretches. But to count as hyperbolic it has to be larger in size than ε₂ in both, and no such range is 0.05 eV wide. Within that stretch it comes nearest at 0.64 eV, where ε is −146 + 99i across c and 30 + 57i along c.", "The remaining notes are on the crystal's structure and ground state.", "Another structure of this formula, a measured one (COD 1532798) in space group P6_3mc, lies 14 meV per atom below the crystal."]}, "run_times": {"this_property": ["r²SCAN single point with independent-particle optics (8 atoms, 900 k-points, 48 empty bands): 13 min on 4 vCPUs (Intel Xeon)."]}}